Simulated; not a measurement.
{"formula": "Ag2ZnI4", "space_group": "Pmn2_1", "property": "effective masses", "method": {"name": "r²SCAN+rVV10 without spin–orbit coupling or phonons, as the bare bands' conductivity masses, averaged over each edge's carriers at 300 K", "program": "The DFT code and BoltzTraP2 26.3.1", "known_error": "In our tests against HSE06 with spin–orbit coupling, r²SCAN's mean masses were 8% off for the electrons of 12 semiconductors and 13% off for the holes of nine, which were mostly too light."}, "notes": ["A carrier's mass is the harmonic mean over directions.", "The distance to the next band is the least at one k-point, among the states within 0.1 eV of the edge.", "Spin–orbit coupling on its heavy atoms can change the masses markedly.", "The remaining notes are on the crystal's structure and ground state.", "r²SCAN+rVV10 puts Cu's and Ag's filled d levels too high, so such a compound's gap is typically 1 to 2 eV too narrow, and can close.", "With spin–orbit coupling a gap in r²SCAN+rVV10 is usually too narrow, so it needn't be nearer the real one than the gap without."], "structure": {"cell": {"a": 8.817, "b": 7.617, "c": 7.245}, "sites": [["Ag", "4b", 0.2451, 0.1829, 0], ["Zn", "2a", 0, 0.6758, 0.0072], ["I", "2a", 0, 0.3639, 0.1619], ["I", "2a", 0, 0.6407, 0.6486], ["I", "4b", 0.2525, 0.8264, 0.1117]], "relaxed_in": "r²SCAN+rVV10", "starting_structure": "a calculated one from the Materials Project"}, "values": {"electron_mass_mₑ": 0.26, "electron_masses_by_direction_mₑ": {"along c": 0.23, "along a": 0.27, "along b": 0.29}, "electron_density_of_states_mass_mₑ": 0.25, "effective_density_of_conduction_states_at_300_K_per_cm3": 3.2e+18, "conduction_bottom_at": "Γ", "distance_to_the_next_conduction_band_eV": 0.73, "hole_mass_mₑ": 1.3, "hole_masses_by_direction_mₑ": {"along a": 0.79, "along c": 1.9, "along b": 2.1}, "hole_density_of_states_mass_mₑ": 1.5, "effective_density_of_valence_states_at_300_K_per_cm3": 4.5e+19, "valence_top_at": "Γ", "distance_to_the_next_valence_band_eV": 0.0}, "ground_state": {"method": "r²SCAN+rVV10", "program": "dft", "energy_above_hull_meV_per_atom": 7, "magnetic_order": "none"}, "run_times": {"this_property": ["r²SCAN+rVV10 single point with band energies, 6 runs (14 atoms, 24 k-points): from 20 s (bands at 30 k-points) to 92 s (bands at 320 k-points) on 16 vCPUs (AMD EPYC), summing to 5.1 min.", "BoltzTraP2, band interpolation and Boltzmann transport (14 atoms, 5 bands, 425 irreducible k-points): 9 s on 4 vCPUs (Intel Xeon).", "Together these used 82 vCPU-minutes."]}}